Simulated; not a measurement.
{"film": "amorphous InGaZnO₄ of low density (4.75 g/cm³)", "defect": "one H in an oxygen vacancy", "method": "Plane-wave PAW DFT in VASP 6.6.1, with the potentials In_d, Ga_d_GW, Zn, O and H, at 450 eV, in a periodic amorphous cell of about 72 metal atoms, made self-consistent at the one k-point (¼, ¼, ¼). Each run begins with a rough one in PBEsol, which in a charged cell gives a BRMIX warning, as it starts from neutral atoms. Every run is a single point at a structure that r²SCAN relaxed in our DFT code, in a cell that a learned potential had quenched. A defect's structure is a minimum from a search about one site. It needn't be the lowest there, nor its charge the stable one. The cell has one defect for about 100 O, and a uniform background cancels any charge. Its O are matched to the perfect film's by the least movement, which also names any vacant site, and a distance from the defect is from the nearest of that site and its H. r²SCAN and LAK are meta-GGAs, and HSE06 is a screened hybrid. A shift is a core electron's binding energy, as XPS sees it, less its element's mean in the perfect cell. An initial-state shift has no hole, and is that of the depth of r²SCAN's 1s level, for the metals too. A shift with the hole comes from the cost in total energy of taking an electron from one atom's O 1s, In 3d, Ga 2p or Zn 2p shell and out of the cell, while the valence electrons relax, without spin, and the atoms and the other core electrons are held. That cost less the 1s level's depth is set against its mean over eight O, or two atoms of that metal, drawn at random from the perfect cell, and the difference is added to the initial-state shift. A defect's cell is aligned with the perfect one on the levels of the half of the atoms that lie furthest from the defect. The atoms described are any hydroxyl's O, the nearest metal to any H on metal and, where electrons are trapped, the nearby metal or pair of metals whose spheres gain most s electrons in r²SCAN. Beside an H, those must also match the metals that hold the electrons in our DFT code. If that leaves no O or no metal, the most changed one is added, which is that within 4 Å whose 1s level the defect moves most, up or down. In, Ga and Zn count as bonded to O within 2.65, 2.35 and 2.5 Å, and to H within 2.45, 2.2 and 2.25, and H to O within 1.3.", "film's_making": "The film is modelled by 8 cubic, periodic and stoichiometric cells of 168 atoms, with no surface and no hydrogen of their own. A learned potential cooled each from a melt, at 10 K/ps from 1,900 to 700 K, in a swollen box that it then released, which left it less dense, with wider voids. r²SCAN relaxed the cells to zero pressure, though a cube keeps a shear stress of about 1 GPa, and aged them: it put a vacancy (neutral, and +2) or a proton at each O, or a hydride beside each metal atom, relaxed, undid that and relaxed again, and kept any form that was over 0.04 eV lower with no O–O or metal–metal bond. A wider search can still find lower ones. A sputtered or ALD film isn't made so, and its structure may differ.", "known_errors": "An initial-state shift can have the wrong sign beside a defect: in our first 450 or so defects, r²SCAN's hole added 0.4 to 1.0 eV at a hydroxyl, and took 0.3 to 1.0 eV from a metal with trapped electrons, 0.2 ± 0.1 from a hydride's metal and 0.1 ± 0.2 from an O beside a vacancy. Beside a charged defect that was alone, with no free carriers, the shifts would be roughly 0.2 eV higher for each positive charge and lower for each negative one, which can be 100% of them, and that isn't added. The few drawn atoms leave the zero of the shifts with a hole unsure by about 0.04 eV, or 8% of a shift of 0.5 eV. In five defects' cells, a cutoff of 600 eV or four k-points moved r²SCAN's shifts by at most 0.01 eV, or 2% of their mean size. Between gases, such shifts were within about 5% of those of PySCF with all electrons, though each metal had only two or three gases. No larger cell was tried, and no second code has repeated a film.", "lab_check": "Against hydroxyls' measured O 1s shifts in eight crystalline hydroxides and oxyhydroxides, r²SCAN's were 14% (0.16 eV) off on average, mostly too small, which passes our bar of 25%. LAK's and HSE06's were 12% off. In amorphous InGaZnO₄, ZnGa₂O₄ and ZnAl₂O₄, seven separations of O 1s from a metal's line, less the same in that metal's own oxide, were 92% (0.23 eV) off in r²SCAN, which misses that bar, though the sources themselves scatter by 0.1 to 0.3 eV. The shifts of metal–metal bonds in GaSe and InSe had the right sign and were 33% too small, but are too few for a test. No shift at a vacancy or a hydride was checked.", "series": "XPS shifts: single H atoms in oxygen vacancies in amorphous InGaZnO₄ of low density (4.75 g/cm³)", "cell": {"name": "cell 3, site 119", "atoms_with_no_defect": "In24 Ga24 Zn24 O96", "side_Å": 13.65, "film's_density_g/cm³": 4.75}, "charge": "+1", "hydrogen_is": "H on metal", "metals_about_the_vacant_site_in_the_perfect_film": "InZn3", "atoms_within_4_Å_of_the_defect_or_described_below,_by_their_numbers_in_this_cell,_xyz_in_Å": "the vacant site: 0.42 0.10 0.22; H 167: 0.00 0.00 0.00; Zn 69: 0.29 1.19 -1.30; In 8: 1.01 -1.68 -0.09; Zn 55: -0.92 1.25 1.21; O 90: 2.14 1.44 -0.99; O 163: 0.31 1.22 2.63; O 118: 1.30 -1.69 2.04; O 85: -0.97 2.49 -0.50; O 144: -1.28 -2.31 0.73; O 129: 1.25 -1.19 -2.26; O 75: -2.75 0.81 0.81; Zn 59: 3.19 1.49 0.60; Zn 70: 1.79 -0.06 3.06; O 78: 3.12 -1.48 -0.35; O 76: -0.22 1.00 -3.12; Zn 63: -0.60 -2.16 2.50; In 17: 3.13 -0.24 -2.06; Zn 54: -0.27 -0.87 -3.48; O 138: 3.48 0.71 2.25; O 115: 0.52 -3.56 -1.05; In 11: -3.05 2.05 -0.85", "atoms": [{"line": "O 1s of atom 85", "is": "the most changed O within 4 Å", "neighbours_(and_how_many_O_each_metal_has)": "Zn at 1.97 Å (3 O), Zn at 2.11 Å (3 O), In at 2.15 Å (5 O), In at 2.16 Å (5 O)", "from_the_defect_Å": 2.72, "in_the_perfect_film": "Zn at 1.96 Å (4 O), In at 2.11 Å (5 O), In at 2.13 Å (5 O), Zn at 2.32 Å (4 O)", "moved_from_there_Å": 0.04, "initial-state_shift_in_r²SCAN_eV": 0.29, "of_which_the_change_from_the_perfect_film_eV": 0.32, "shift_with_the_hole_eV": {"r²SCAN": 0.04, "LAK": 0.04, "HSE06": 0.06}}, {"line": "Zn 2p of atom 69", "is": "the nearest metal to an H on metal", "neighbours": "O at 1.90, 1.91 and 1.97 Å; H at 1.78 Å; nearest metal Zn at 2.78 Å", "from_the_defect_Å": 1.78, "in_the_perfect_film": "O at 1.90, 1.93, 1.96 and 2.00 Å; nearest metal Zn at 2.89 Å", "moved_from_there_Å": 0.13, "initial-state_shift_in_r²SCAN_eV": 0.34, "of_which_the_change_from_the_perfect_film_eV": 0.75, "shift_with_the_hole_eV": {"r²SCAN": -0.02, "LAK": -0.03, "HSE06": -0.03}}], "other_atoms_within_4_Å": {"columns": "the atom (and its neighbours), its distance from the defect in Å, its initial-state shift in r²SCAN, and the change in that from the perfect film, in eV", "rows": ["In 8 (5 O and 1 H, was 6 O) 1.91 0.47 0.19", "Zn 55 (3 O and 1 H, was 4 O) 1.97 0.93 0.71", "O 90 (In2Zn2) 2.50 0.00 0.21", "O 163 (GaZn2) 2.66 0.05 0.28", "O 118 (In2Zn2) 2.70 0.06 -0.04", "O 144 (In2GaZn) 2.74 0.12 -0.22", "O 129 (In2Zn2) 2.84 -0.07 0.08", "O 75 (InGaZn) 2.98 0.15 0.04", "Zn 59 (3 O, was 4 O) 3.12 0.90 0.28", "Zn 70 (4 O) 3.15 -0.15 -0.13", "O 78 (In2Ga, was In2GaZn) 3.18 -0.18 -0.31", "O 76 (GaZn2) 3.29 -0.08 0.05", "Zn 63 (4 O) 3.36 -0.30 -0.10", "In 17 (5 O) 3.56 0.05 -0.11", "Zn 54 (4 O) 3.60 -0.18 -0.04", "O 138 (Zn4) 3.72 0.12 0.10", "O 115 (InGaZn) 3.75 0.27 -0.20", "In 11 (5 O) 3.77 0.24 0.08"]}, "initial-state_shifts_in_r²SCAN_of_the_cell's_95_O": {"mean_change_from_the_perfect_film_of_the_11_within_4_Å_eV": 0.03, "greatest_eV": {"here": 1.01, "at_the_same_sites_in_the_perfect_film": 0.85}, "number_over_+0.8_eV": {"here": 1, "at_the_same_sites_in_the_perfect_film": 1}}, "rough_addition_to_the_shifts_beside_the_defect_if_it_were_alone,_with_no_background_or_free_carriers,_as_a_point_charge_in_the_film's_calculated_static_permittivity_eV": 0.31, "mean_seconds_for_one_hole_on_16_vCPUs,_with_the_last_two_starting_from_r²SCAN's_orbitals": {"the start in PBEsol": 266, "r²SCAN": 427, "LAK": 501, "HSE06": 2145}, "run_times": ["r²SCAN ground state, with core levels and field gradients, in VASP, 2 runs (168 atoms): 725 to 928 s each on 16 vCPUs (Intel Xeon).", "single points with a core hole in r²SCAN, then LAK, then HSE06, in VASP, 2 runs (168 atoms): 2,507 to 4,171 s each on 16 vCPUs (AMD EPYC, Intel Xeon).", "LAK ground state, with core levels and field gradients, in VASP (168 atoms): 874 s on 16 vCPUs (AMD EPYC).", "HSE06 ground state, with core levels and field gradients, in VASP (168 atoms): 2,009 s on 16 vCPUs (Intel Xeon)."]}